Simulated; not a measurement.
{"formula": "PdAg2Zn4", "space_group": "P2/m", "property": "relaxed structure and formation energy", "method": {"name": "r²SCAN", "program": "dft", "known_error": "On alloys and other crystals with few anions or none in our tests, it missed measured formation enthalpies by 0.05 eV per atom and volumes by 1.5% on average. Its competing phases and elements may have used any of our builds. Put on one zero, their energies agreed within 0.13 meV per atom in nine of ten, but about one magnetic run in fifty ended in another state."}, "notes": ["A learned potential took the relaxation's first steps, and DFT finished it. No distortion of lower symmetry was looked for, except any that an order of spins or orbitals brings, so the crystal may be unstable against one.", "The hull is built from a list of measured and predicted phases of these elements, in the same method. Most of those were relaxed by a learned potential and then loosely by DFT, which in a few left the potential's cell as it was.", "In our tests the cohesive energies of 22 transition metals missed by 0.4 eV per atom on average, and a compound carries its elements' errors in proportion.", "The states at the Fermi level are averaged over about 0.1 eV.", "A label such as Zn1 counts that element's sites, in the structure's order.", "The formation energy is relative to fcc Pd (ferromagnetic in r²SCAN, unlike the real metal; the moments lower that metal by about 10 meV per Pd atom), fcc Ag and hcp Zn.", "Our list of phases has no other structure of this formula, so none was compared."], "values": {"formation_energy_eV_per_atom": -0.132, "energy_above_hull_meV_per_atom": 99, "cohesive_energy_eV_per_atom": 2.38, "band_gap_eV": 0.0, "states_at_fermi_level_per_eV_per_atom": 0.3, "unenhanced_sommerfeld_coefficient_mJ_per_K2_per_mol_of_atoms": 0.7, "density_g_per_cm3": 9.03, "volume_Å3_per_atom": 15.33, "magnetic_order": "none", "dimensions_of_bonding": 3, "is_polar": false, "nearest_neighbours_Å": {"Pd–Zn": 2.61, "Ag–Zn": 2.7}, "neighbours": {"Pd": "6 Zn (4 at 2.61 and 2 at 2.66 Å), 2 Pd at 2.84 Å and 4 Ag at 2.90 Å [cuboctahedron]", "Ag": "6 Zn (1 at 2.70, 3 at 2.73 and 2 at 2.77 Å), 3 Ag (2 at 2.84 and 1 at 2.96 Å) and 2 Pd at 2.90 Å", "Zn1": "1 Pd at 2.66 Å, 7 Zn at 2.70 to 2.95 Å and 4 Ag (2 at 2.73 and 2 at 2.77 Å) [anticuboctahedron]", "Zn2": "2 Pd at 2.61 Å, 7 Zn at 2.70 to 2.84 Å and 2 Ag at 2.70 and 2.73 Å"}, "lowest_mixture_of_other_formulas": [{"formula": "PdZn3", "space_group": "I4/mmm", "share_of_atoms": 0.571, "formation_energy_eV_per_atom": -0.376, "structure_is_from": "the Materials Project"}, {"formula": "Ag2Zn", "space_group": "P-62m", "share_of_atoms": 0.429, "formation_energy_eV_per_atom": -0.038, "structure_is_from": "Alexandria"}], "energy_above_that_mixture_meV_per_atom": 99}, "structure": {"cell": {"a": 6.419, "b": 2.836, "c": 6.517, "beta": 115.21}, "sites": [["Pd", "1a", 0, 0, 0], ["Ag", "2n", 0.1904, 0.5, 0.4294], ["Zn", "2m", 0.4509, 0, 0.2577], ["Zn", "2n", 0.263, 0.5, 0.8693]], "relaxed_in": "r²SCAN", "before_relaxation": {"source": "a calculated one from the Alexandria database", "space_group": "P2/m", "cell": {"a": 6.437, "b": 2.997, "c": 6.438, "beta": 114.74}, "sites": [["Pd", "1a", 0, 0, 0], ["Ag", "2n", 0.1936, 0.5, 0.4265], ["Zn", "2m", 0.4573, 0, 0.2562], ["Zn", "2n", 0.2627, 0.5, 0.8734]]}}, "notes_on_the_results": {"notes": ["No lower state came from starting with parallel spins."]}, "run_times": {"relaxation_and_ground_state": ["The learned potential PET-MAD, first guess at the structure, which DFT may not use (7 atoms): 13 s on 4 vCPUs (Intel Xeon).", "r²SCAN single point, 4 runs (7 atoms): from 10 s (96 k-points, spin-polarised) to 32 s (300 k-points, spin-polarised, light settings) on 4 vCPUs, summing to 83 s.", "r²SCAN single point (7 atoms, 840 k-points): 8 s on 16 vCPUs (AMD EPYC).", "r²SCAN relaxation, 2 runs (7 atoms): 12 s (384 k-points, 9 steps) and 12 s (840 k-points, 5 steps) on 16 vCPUs (AMD EPYC).", "r²SCAN single point with band energies (7 atoms, 420 k-points, bands at 544 k-points): 7 s on 16 vCPUs (AMD EPYC).", "Together these used 17 vCPU-minutes."]}}